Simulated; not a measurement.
{"formula": "SiO2", "space_group": "P3_221", "property": "point defect", "of": {"defect": "interstitial Ar"}, "method": {"name": "HSE06 supercell at one k-point, with the atoms relaxed from where r²SCAN left them after a search in PBEsol, and corrected for its size", "program": "VASP 6.6.1, with our DFT code for the band gap and the permittivities, and pydefect 0.10.1 for the correction", "known_error": "This sort of defect wasn't checked systematically, but donors' levels deeper than 0.1 eV were 0.3 eV from measured ones on average, and anion vacancies' 0.5 eV; those tests had no relaxation in the hybrid. This method failed a later check on impurities of many sorts, though it would have passed without the cases in Ge. It missed 11 of 52 measured levels, and we allowed at most a fifth. With each missed one put at a band edge, it was off by 17% of the gap on average, and a guess of mid-gap by 24%. That leaves out 54 more, which it hadn't settled or hadn't been run for. Of the 33 in hosts other than Ge it missed 2, and was off by 9%, against that guess's 24%."}, "notes": ["Charges from +2 to −2 were calculated, in a supercell of 72 atoms whose images lie 9.8 Å apart. There, at one mean-value k-point, away from Γ, VASP relaxed 14 defect structures with PBEsol, and then, with r²SCAN, the best at each charge that the defect held. A relaxation stops, often at its first step in the second functional, once it is predicted to gain under 4 meV more in the first or 8 meV in the second, and that gain is counted. One that runs out of steps may have up to 50 meV left. The size correction (after Kumagai and Oba) uses a static permittivity of 4.4 to 4.6 by axis.", "Only its likeliest places were calculated, so a lower one may have been missed. Only the nearest neighbours are listed, so longer bonds may be left out.", "The remaining notes are on the crystal's structure and ground state.", "The gap in r²SCAN is typically 20 to 30% too narrow, by our tests."], "caution": "Some of these results are doubtful; see the notes after them.", "values": {"stable_charges": null, "transition_levels": null}, "structure": {"cell": {"a": 4.923, "c": 5.418}, "sites": [["Si", "3a", 0.4693, 0, "2/3"], ["O", "6c", 0.1448, 0.7315, 0.5483]], "relaxed_in": "r²SCAN", "starting_structure": "a measured one from the Crystallography Open Database"}, "ground_state": {"method": "r²SCAN", "program": "our DFT code", "energy_above_hull_meV_per_atom": 0, "magnetic_order": "none"}, "notes_on_the_results": {"notes": ["The defect's levels aren't settled, since at a charge of +2 and −2 the whole cell rearranged. Started from the same rearrangement, the perfect supercell gains nothing that matters in PBEsol, so the rearrangement is the defect's own, and reaches too far for this cell. The study goes on without counting those runs of the defect, so none of the numbers below is settled. That leaves no calculated state at a charge of +2 and −2, though one there may be stable. It may lie far lower, so any formation energy below may be far too high, and any charge beyond those that were calculated is a guess.", "VASP then relaxed the perfect cell and one of the defect's structures in HSE06, on the same lattice. The perfect cell's atoms moved by up to 0.02 Å, which gained 0.05 eV, and the defect's structures were given the same moves beforehand. The valence-band top is the perfect cell's highest level, moved by r²SCAN's step from its k-point to the true top. The gap of 7.81 eV is HSE06's by our DFT code on r²SCAN's structure, plus the 0.03 eV by which relaxing widened it at the cell's k-point.", "The states that are counted give no level in the gap.", "Counting from the valence-band top, the study from r²SCAN's energies, in HSE06's gap of 7.78 eV on r²SCAN's structure, has no level in the gap.", "At a charge of 0, it has 8 O at 2.57 to 2.94 Å and 4 Si at 2.83 to 3.11 Å, and 2 O atoms have moved 0.8 Å away from it.", "The defect's own relaxation in HSE06 gained 0.01 eV at 0.", "At a charge of +2, 0 and −2 at least one starting structure didn't settle, or rearranged the whole cell, and is left out.", "No functional gave this defect settled charges or levels, so there are none to compare.", "Across a series of dopants between the atoms in this crystal, r²SCAN and HSE06 agree on the trend of the levels that both give as values. Among 7 dopants, 26 pairs of those levels have the same charges and lie at least 5% of the gap apart in some functional, and both put 26 of these pairs in the same order. That leaves out any level that one of them doesn't settle, on which they may agree less. On whether a dopant can turn positive, negative, both or neither anywhere in the gap, they agree for 8 of the 8 whose stable charges both give. DD-RSH-CAM has too few of those levels to be compared."]}, "run_times": {"this_property": ["Our DFT code, r²SCAN single point (9 atoms, 5×5×5 k-mesh): 3 s on 4 vCPUs (AMD EPYC).", "Our DFT code, HSE06 single point with band energies (9 atoms, 4×4×4 k-mesh, bands at 3 k-points): 11 s on 16 vCPUs (AMD EPYC).", "Our DFT code, r²SCAN single point with band energies (9 atoms, 180 k-points, bands at 4 k-points): 4 s on 4 vCPUs (AMD EPYC).", "Our DFT code, r²SCAN DFPT Γ-point phonons, permittivity and Born charges with their ground state (9 atoms, 5×5×5 k-mesh, further k-points of its own for the field's response): 11 s on 16 vCPUs (AMD EPYC).", "pydefect, finite-size charge corrections, 10 runs: 2 s each on 4 vCPUs (AMD EPYC), summing to 20 s.", "Its runs, timed or not, include those on the perfect crystal, and the semilocal search for the defect's structures."]}}